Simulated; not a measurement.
{"formula": "BaSr2F6", "space_group": "I4/mmm", "property": "infrared spectrum", "method": {"name": "r²SCAN, from the harmonic vibrations at Γ and the Born charges", "program": "dft", "known_error": "In our tests of r²SCAN on 200 measured infrared and Raman lines of 41 crystals, half of the frequencies were within 1.6% and nine in ten within 7%, soft ones worst, but no intensity was compared with a measurement."}, "notes": ["By symmetry, the optical modes are 2A1g + 2B1g + 4Eg, seen in Raman spectra alone; 3A2u + 4Eu, seen in infrared spectra alone; and B2u, seen in neither.", "Only a few kinds of bond are examined in naming a mode's motion, so it may also stretch others.", "The lines are at their harmonic, transverse frequencies. Stability away from Γ wasn't calculated. Intensities are areas, averaged over directions and for a mole of the formula as it's written. A relative one has the largest as 100, and is null where symmetry forbids the line. Brackets give the direction of the field that is absorbed. Only the main shares of the kinetic energy are given.", "The remaining notes are on the crystal's structure and ground state.", "The gap of a halide in r²SCAN is typically 25 to 35% too narrow, by our tests."], "values": {"infrared_active_lines": 7, "strongest_line_cm-1": 205, "its_intensity_km_per_mol": 1197, "total_intensity_km_per_mol": 1927, "highest_polar_longitudinal_frequency_cm-1": 373, "lines": [{"frequency_cm-1": 84, "symmetry": "Eu (⊥ c)", "relative_intensity": 0, "raman_active": false, "kinetic_energy": "Ba 52%, Sr 31%, F 16%"}, {"frequency_cm-1": 101, "symmetry": "Eg", "relative_intensity": null, "raman_active": true, "kinetic_energy": "Sr 81%, F 19%"}, {"frequency_cm-1": 157, "symmetry": "A2u (∥ c)", "relative_intensity": 0, "raman_active": false, "kinetic_energy": "Ba 57%, Sr 33%"}, {"frequency_cm-1": 170, "symmetry": "A1g", "relative_intensity": null, "raman_active": true, "kinetic_energy": "Sr 88%"}, {"frequency_cm-1": 183, "symmetry": "B1g", "relative_intensity": null, "raman_active": true, "kinetic_energy": "F 100%"}, {"frequency_cm-1": 188, "symmetry": "Eu (⊥ c)", "relative_intensity": 4, "raman_active": false, "kinetic_energy": "F 89%", "motion": "stretches Sr–F"}, {"frequency_cm-1": 194, "symmetry": "Eg", "relative_intensity": null, "raman_active": true, "kinetic_energy": "F 82%, Sr 18%", "motion": "stretches Sr–F"}, {"frequency_cm-1": 205, "symmetry": "Eu (⊥ c)", "relative_intensity": 100, "raman_active": false, "kinetic_energy": "F 71%, Sr 26%", "motion": "stretches Sr–F"}, {"frequency_cm-1": 208, "symmetry": "A2u (∥ c)", "relative_intensity": 55, "raman_active": false, "kinetic_energy": "F 72%, Sr 22%", "motion": "stretches Sr–F"}, {"frequency_cm-1": 208, "symmetry": "B2u", "relative_intensity": null, "raman_active": false, "kinetic_energy": "F 100%", "motion": "stretches Ba–F and Sr–F"}, {"frequency_cm-1": 265, "symmetry": "Eu (⊥ c)", "relative_intensity": 3, "raman_active": false, "kinetic_energy": "F 97%", "motion": "stretches Ba–F and Sr–F"}, {"frequency_cm-1": 271, "symmetry": "Eg", "relative_intensity": null, "raman_active": true, "kinetic_energy": "F 99%", "motion": "stretches Sr–F"}, {"frequency_cm-1": 274, "symmetry": "Eg", "relative_intensity": null, "raman_active": true, "kinetic_energy": "F 99%", "motion": "stretches Ba–F and Sr–F"}, {"frequency_cm-1": 278, "symmetry": "B1g", "relative_intensity": null, "raman_active": true, "kinetic_energy": "F 100%"}, {"frequency_cm-1": 351, "symmetry": "A1g", "relative_intensity": null, "raman_active": true, "kinetic_energy": "F 88%"}, {"frequency_cm-1": 357, "symmetry": "A2u (∥ c)", "relative_intensity": 0, "raman_active": false, "kinetic_energy": "F 91%", "motion": "stretches Sr–F"}]}, "structure": {"cell": {"a": 4.177, "c": 17.895}, "sites": [["Ba", "2a", 0, 0, 0], ["Sr", "4e", 0, 0, 0.3295], ["F", "4d", 0, 0.5, 0.25], ["F", "8g", 0, 0.5, 0.0904]], "relaxed_in": "r²SCAN", "starting_structure": "a calculated one from the Alexandria database"}, "ground_state": {"method": "r²SCAN", "program": "dft", "energy_above_hull_meV_per_atom": 14, "magnetic_order": "none"}, "notes_on_the_results": {"notes": ["The Born charges, as means over directions and each element's atoms, are 2.55 for Ba, 2.41 for Sr and −1.23 for F."]}, "run_times": {"this_property": ["r²SCAN DFPT Γ-point phonons, permittivity and Born charges with their ground state (9 atoms, 64 k-points, further k-points of its own for the field's response): 15 s on 16 vCPUs (AMD EPYC)."]}}